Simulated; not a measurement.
{"formula": "AgZnPO4", "space_group": "P2_1/c", "property": "point defect", "of": {"defect": "Ag on Zn's site"}, "method": {"name": "HSE06 supercell at one k-point, with the atoms held where r²SCAN left them after a search in PBEsol, and corrected for its size", "program": "VASP 6.6.1, with our DFT code for the band gap and the permittivities, and pydefect 0.10.1 for the correction", "known_error": "This sort of defect wasn't checked systematically, but donors' levels deeper than 0.1 eV were 0.3 eV from measured ones on average, and anion vacancies' 0.5 eV; it binds localised holes less deeply than our study in r²SCAN, by up to 2 eV in the widest gaps."}, "notes": ["Charges from +1 to −3 were calculated, in a supercell of 112 atoms whose images lie 12.5 Å apart. There, at one mean-value k-point, away from Γ, VASP relaxed 18 defect structures with PBEsol, and then, with r²SCAN, the best at each charge that the defect held. A relaxation stops, often at its first step in the second functional, once it is predicted to gain under 4 meV more in the first or 8 meV in the second, and that gain is counted. One that runs out of steps may have up to 50 meV left. The size correction (after Kumagai and Oba) uses a static permittivity of 5.9 to 7.4 by axis.", "Only the nearest neighbours are listed, so longer bonds may be left out.", "The remaining notes are on the crystal's structure and ground state.", "r²SCAN puts Cu's and Ag's filled d levels too high, so such a compound's gap is typically 0.8 to 1.5 eV too narrow, and can close."], "caution": "Some of these results are doubtful; see the notes after them.", "structure": {"cell": {"a": 5.119, "b": 10.447, "c": 8.871, "beta": 124.08}, "sites": [["Ag", "4e", 0.1705, 0.1058, 0.4843], ["Zn", "4e", 0.3429, 0.6579, 0.5262], ["P", "4e", 0.3853, 0.1059, 0.2066], ["O", "4e", 0.0709, 0.1221, 0.1905], ["O", "4e", 0.3509, 0.671, 0.1155], ["O", "4e", 0.351, 0.1645, 0.0377], ["O", "4e", 0.4771, 0.5371, 0.7237]], "relaxed_in": "r²SCAN", "starting_structure": "a measured one from the Crystallography Open Database"}, "values": {"host_band_gap_eV": 3.59, "stable_charges": [0, -1], "further_charges_may_be_stable": true, "transition_levels": [{"charges": "0/-1", "above_valence_band_eV": 1.19, "below_conduction_band_eV": 2.4}]}, "ground_state": {"method": "r²SCAN", "program": "our DFT code", "energy_above_hull_meV_per_atom": 0, "magnetic_order": "none"}, "notes_on_the_results": {"notes": ["VASP then ran HSE06 on three of the defect's structures and on the perfect cell, with the atoms held. Those are the states that were stable in r²SCAN or might become so, with any other spin that lay lowest in PBEsol but that neither of the two could hold, and the hybrid hasn't tested any other charge. The valence-band top is the perfect cell's highest level, moved by r²SCAN's step from its k-point to the true top, and the gap of 3.6 eV is HSE06's by our DFT code.", "As the Fermi level rises through the gap, the defect's charge goes from 0 to −1. (0/−1) lies 1.19 eV above the valence-band top and 2.40 eV below the conduction-band bottom. No positive state was found to be stable in the gap (but no starting structure put a second hole into the first one's distortion).", "Counting from the valence-band top, the study from r²SCAN's energies, in the same gap, has (0/−1) at 1.96 eV. That study's energy at a charge of 0 isn't plain r²SCAN's, whose self-interaction tends to spread a carrier. The trapped hole's energy is taken from its orbital, as calculated in the same structure without that carrier.", "At a charge of −1, it has 4 O at 2.23 to 2.36 Å, where Zn had 4 O at 1.94 Å, and lies 0.3 Å off the site. At a charge of 0, with one unpaired electron and 49% of the atoms' spin on one Ag, it has 4 O at 2.12 to 2.26 Å, where Zn had 4 O at 1.94 Å, and lies 0.3 Å off the site.", "With self-interaction taken out, the study in r²SCAN traps a hole 1.96 eV from the valence-band top, at a charge of 0. Methods can differ by half an eV or more on such a carrier, even on one structure.", "Where Ag has a partly filled d or f shell, its levels are less sure, since its structures and spins come from semilocal functionals, and a hybrid too can misplace such a shell. At a charge of +1, r²SCAN's own state would be stable. It is left out, since this method can't put a further hole's energy on the same footing as the trapped first one's, so the defect may well turn positive.", "HSE06 often makes so wide a gap too narrow, by a few tenths of an eV or, in the widest, by over 2 eV, so levels may lie further from one edge or both than is given, and one just inside the true gap may be missed.", "The remaining notes are on the crystal's structure and ground state.", "An estimate puts this formula's other structure higher. It rests on a stored DFT result in our DFT code's r²SCAN+rVV10, shifted by a fit to the scale of our DFT code's r²SCAN. Only the shift depends on a structure that a learned potential relaxed."]}, "run_times": {"this_property": ["Our DFT code, r²SCAN single point (28 atoms, 36 k-points): 16 s on 4 vCPUs (Intel Xeon Platinum 8488C).", "Our DFT code, HSE06 single point with band energies (28 atoms, 45 k-points, bands at 3 k-points): 7.2 min on 16 vCPUs (Intel Xeon).", "Our DFT code, r²SCAN single point with band energies (28 atoms, 72 k-points, bands at 4 k-points): 6 s on 16 vCPUs (AMD EPYC).", "Our DFT code, r²SCAN DFPT Γ-point phonons, permittivity and Born charges with their ground state (28 atoms, 54 k-points, further k-points of its own for the field's response): 3.5 min on 16 vCPUs (AMD EPYC).", "pydefect, finite-size charge corrections, 27 runs: 2 to 4 s each on 4 vCPUs, summing to 69 s.", "Its runs, timed or not, include those on the perfect crystal, and the semilocal search for the defect's structures."]}}